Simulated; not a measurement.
{"formula": "Ca4Al6O12(SO4)", "space_group": "I-43m", "property": "second-order optical susceptibility", "method": {"name": "r²SCAN perturbation theory to third order, for the electrons at low frequency with the ions held", "program": "The DFT code, with our own scripts for the figures over directions", "known_error": "In our tests on 17 crystals with gaps over 1.5 eV in r²SCAN, a main entry was typically 15% from the one measured with infrared light and at worst 3 times it, in NaNO₂, and small entries were far rougher."}, "notes": ["The response has local fields but no excitons, and keeps r²SCAN's own gap, which is about 5.4 eV on its k-mesh, though a mesh can miss the band edges.", "d is half of χ⁽²⁾, in Voigt's notation with x, y and z along a, b and c. Symmetry, and Kleinman's at low frequency, gives the entries that aren't listed, and all change sign in the inverted crystal.", "A powder's d is Kurtz and Perry's root mean square over orientations, which ignores phase matching. The largest d is a size, without its sign.", "Miller's ratio is the powder's d over the cube of the mean linear susceptibility.", "A direction in square brackets is a lattice vector's.", "The remaining notes are on the crystal's structure and ground state.", "The gap in r²SCAN is typically 20 to 30% too narrow, by our tests."], "caution": "Some of these results are doubtful; see the notes after them.", "structure": {"cell": {"a": 9.083}, "sites": [["Ca", "8c", 0.1873, 0.1873, 0.1873], ["Al", "12d", 0.25, 0.5, 0], ["S", "2a", 0, 0, 0], ["O", "8c", 0.4058, 0.4058, 0.4058], ["O", "24g", 0.1463, 0.1463, 0.4289]], "relaxed_in": "r²SCAN", "starting_structure": "a calculated one from the Materials Project"}, "values": {"powder_d_pm_per_V": 0.31, "largest_d_with_pump_and_harmonic_polarised_alike_pm_per_V": 0.42, "light_polarised_for_that_d": "along [111]", "d_pm_per_V": {"d14": -0.37}, "refractive_index": 1.599, "miller_ratio_pm_per_V": 0.082}, "measured": ["Measured on Ca4Al6O12(SO4) (cubic, distorted sodalite type, I4132): refractive index 1.569 (at 589 nm)."], "ground_state": {"method": "r²SCAN", "program": "dft", "energy_above_hull_meV_per_atom": 37, "magnetic_order": "none"}, "notes_on_the_results": {"notes": ["A vibration at Γ is imaginary, at 103i cm⁻¹, so in r²SCAN the crystal would distort, unless zero-point motion or heat holds it. The values are for the structure as it stands.", "The remaining notes are on the crystal's structure and ground state.", "Another structure of this formula, one from the Materials Project in space group Aem2, lies 28 meV per atom below the crystal."]}, "run_times": {"this_property": ["r²SCAN DFPT Raman tensors and χ⁽²⁾ with their ground state (27 atoms, 2×2×2 k-mesh, 3×3×3 k-mesh for the density and further k-points of its own for the field's response): 48 s on 16 vCPUs (Intel Xeon)."]}}